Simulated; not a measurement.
{"formula": "ScZrFeSi2", "space_group": "C2/m", "property": "magnetic ground state among collinear orders", "method": {"name": "r²SCAN", "program": "dft", "known_error": "On metals of V to Ni other than oxides and halides in our tests, it told rightly whether a magnet has a net moment or is an antiferromagnet in 82 of 96, made strong magnets' net moments 14% too large on average, and gave moments to 13 of 22 that have no magnetic order. Its competing phases and elements may have used any of our builds. Put on one zero, their energies agreed within 0.13 meV per atom in nine of ten, but about one magnetic run in fifty ended in another state."}, "notes": ["The moments are spins alone, and a site's is that within a sphere whose radius is about 0.4 of its atom's shortest bond.", "r²SCAN puts the magnetic metals Cr, Fe and Co too low in energy beside many of their compounds, so one that has been made can seem unstable, most of all where that element is among its competing phases.", "Plain r²SCAN's moments in the antiferromagnetic metals that we tested were about right where the measured ones are large, but 1 to 2 μB too high where those are about 2 μB or less. Plain r²SCAN also gives moments, small or large, to many metals that have no magnetic order."], "caution": "Some of these results are doubtful; see the notes after them.", "values": {"magnetic_order": "antiferromagnetic", "kind_of_order_is_decided_in_this_method": true, "net_moment_μB_per_formula_unit": 0.0, "site_moments_μB": {"Fe": [2.0, -2.0]}, "list_of_orders": [{"order": "the ground state's order (spins opposed in half of the Fe–Fe pairs at 3.02 Å, none at 4.86 Å, all at 6.24 Å, none at 6.27 Å and half at 6.30 Å)", "energy_meV_per_magnetic_atom": -91}, {"order": "spins opposed in half of the Fe–Fe pairs at 3.02 Å, none at 4.86 Å, all at 6.24 Å, all at 6.27 Å and half at 6.30 Å", "energy_meV_per_magnetic_atom": -77}, {"order": "spins opposed in all of the Fe–Fe pairs at 3.02 Å, all at 4.86 Å, all at 6.24 Å, all at 6.27 Å and all at 6.30 Å", "energy_meV_per_magnetic_atom": -46}, {"order": "spins opposed in all of the Fe–Fe pairs at 3.02 Å, none at 4.86 Å, none at 6.24 Å, none at 6.27 Å and all at 6.30 Å", "energy_meV_per_magnetic_atom": -6.1}, {"order": "parallel spins", "energy_meV_per_magnetic_atom": 0}]}, "structure": {"cell": {"a": 9.93, "b": 3.915, "c": 9.53, "beta": 118.38}, "sites": [["Sc", "4i", 0.0013, 0, 0.1748], ["Zr", "4i", 0.1878, 0, 0.6033], ["Fe", "4i", 0.2782, 0, 0.1316], ["Si", "4i", 0.3567, 0, 0.9329], ["Si", "4i", 0.4866, 0, 0.6215]], "relaxed_in": "r²SCAN", "starting_structure": "a calculated one from the Open Quantum Materials Database"}, "ground_state": {"method": "r²SCAN", "program": "dft", "energy_above_hull_meV_per_atom": 10}, "notes_on_the_results": {"notes": ["By their coarse meshes of k-points, the list's energies can be several meV off.", "Spins are opposed in half of the Fe–Fe pairs at 3.02 Å and in all at 3.91 Å. The spins form (1 1 −1) layers 1.0 to 2.5 Å apart, two up and two down.", "This is the lowest state found from 25 collinear starts. The list's distances and energies, per Fe, are from rougher runs with fewer k-points, on one structure close to the final one. With the two compared states relaxed and with the full k-points, this state lies 63 meV per Fe below parallel spins. The list leaves out further states, from +15.7 up.", "In its magnetic order, a distortion strains the crystal by up to 0.3% and shifts atoms by up to 0.02 Å, which is averaged out in the structure that is given."]}}